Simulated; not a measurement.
{"formula": "Ni2Ru2Ir", "space_group": "P2_1/m", "property": "Mössbauer parameters", "of": {"nucleus": "99Ru"}, "method": {"name": "r²SCAN", "program": "dft", "known_error": "In our tests its isomer shifts missed 11 measured ones by 0.06 mm/s on average, of a range of 1.9."}, "notes": ["The parameters are for atoms at rest. Velocities are for the γ ray of 89.4 keV. The coupling is eQVzz, for the excited level's tabulated quadrupole moment Q of +231 mb (Stone, IAEA, INDC(NDS)-0833, 2021). A site's number counts its element's sites in the structure's order.", "The isomer shift is against Ru metal, from the density at the nucleus by a straight line that is fitted to the measured shifts of 11 sites. Four of those are complex ions, which we calculated in salts of our own choice. We haven't compared this nucleus's calculated couplings with measured ones.", "Spin–orbit coupling is left out, which can move the gradients at and beside Ir. In our tests it moved some heavy elements' by next to nothing, and Bi's in Bi₂Se₃ by over half."], "structure": {"cell": {"a": 4.53, "b": 4.218, "c": 6.907, "beta": 108.46}, "sites": [["Ni", "2e", 0.0644, 0.25, 0.2923], ["Ni", "2e", 0.8715, 0.25, 0.9062], ["Ru", "2e", 0.459, 0.25, 0.0998], ["Ru", "2e", 0.6731, 0.25, 0.5112], ["Ir", "2e", 0.2563, 0.25, 0.7025]], "relaxed_in": "r²SCAN", "starting_structure": "a calculated one from the Alexandria database"}, "values": {"sites": {"Ru1": {"isomer_shift_mm_per_s": -0.02, "quadrupole_coupling_mm_per_s": 0.12, "Vzz_1e21_V_per_m2": 1.55, "asymmetry": 0.18, "Vzz_axis": "at 45° to its shortest bond (to Ni)"}, "Ru2": {"isomer_shift_mm_per_s": -0.04, "quadrupole_coupling_mm_per_s": 0.12, "Vzz_1e21_V_per_m2": 1.54, "asymmetry": 0.34, "Vzz_axis": "towards a neighbouring Ni"}}, "mean_isomer_shift_mm_per_s": -0.03}, "ground_state": {"method": "r²SCAN", "program": "dft", "energy_above_hull_meV_per_atom": 93, "magnetic_order": "none"}, "notes_on_the_results": {"notes": ["By Löwdin's projections, Ru1's d orbitals hold 7.27 electrons, and dxy + dx²−y² − (dxz + dyz)/2 − dz² is −0.08, with z along the axis of Vzz; Ru2's d orbitals hold 7.26 electrons, and dxy + dx²−y² − (dxz + dyz)/2 − dz² is +0.03, with z along the axis of Vzz. These counts move charge from anions to cations, so they compare only between sites with like neighbours, and to about 0.03 electron. A positive imbalance makes Vzz more positive, but uneven p orbitals, which aren't counted, often outweigh it."]}, "run_times": {"this_property": ["r²SCAN single point with electric field gradients, 2 runs (10 atoms): 42 s (1,500 k-points) and 78 s (3,042 k-points) on 16 vCPUs (Intel Xeon).", "r²SCAN single point (10 atoms, 704 k-points): 27 s on 16 vCPUs (Intel Xeon).", "Together these used 39 vCPU-minutes."]}}